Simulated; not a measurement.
{"formula": "CaAg2TiF8", "space_group": "P2/m", "property": "lattice thermal conductivity", "of": {"temperature_K": 300}, "method": {"name": "harmonic phonons by finite displacements in r²SCAN", "program": "Our DFT code for the forces and phonopy 4.13 for the interpolation, with our own scripts for the force constants and sums", "known_error": "In our tests of r²SCAN, 11 of 136 crystals with a measured structure had an imaginary mode, and in 7 crystals whose lowest mode was at 20i to 73i cm⁻¹, VASP's lay within 9 cm⁻¹ of it."}, "notes": ["Wavevectors q are in the reciprocal axes of the conventional cell.", "The remaining notes are on the crystal's structure and ground state.", "r²SCAN puts Cu's and Ag's filled d levels too high, so such a compound's gap is typically 1 to 2 eV too narrow, and can close."], "structure": {"cell": {"a": 4.711, "b": 6.807, "c": 5.661, "beta": 92.89}, "sites": [["Ag", "2i", 0, 0.259, 0], ["Ca", "1g", 0.5, 0, 0.5], ["Ti", "1h", 0.5, 0.5, 0.5], ["F", "2m", 0.1314, 0, 0.2539], ["F", "2n", 0.1768, 0.5, 0.2986], ["F", "4o", 0.3574, 0.2944, 0.6848]], "relaxed_in": "r²SCAN", "starting_structure": "a calculated one from the Alexandria database"}, "values": {"conductivity_W_per_m_K": null}, "ground_state": {"method": "r²SCAN", "program": "our DFT code", "energy_above_hull_meV_per_atom": 81, "magnetic_order": "none"}, "notes_on_the_results": {"notes": ["No conductivity was calculated, since the Boltzmann equation needs every phonon to be real.", "There are imaginary modes at 7 of the 8 wavevectors that were calculated. The lowest calculated mode is 78i cm⁻¹ at q = (1/2, 1/2, 0). It has 54% of its kinetic energy on F and 45% on Ca. So the crystal would distort at 0 K, unless zero-point motion prevents it. Heat can make such a structure stable, which harmonic phonons can't show."]}, "run_times": {"this_property": ["Our DFT code, r²SCAN single point (12 atoms, 160 k-points): 32 s on 4 vCPUs (AMD EPYC).", "Our DFT code, r²SCAN single point, 103 runs: from 7 s (12 atoms, 160 k-points) to 36 s (24 atoms, 80 k-points) on 16 vCPUs, summing to 30 min.", "Our DFT code, r²SCAN DFPT permittivity and Born charges with their ground state (12 atoms, 80 k-points, further k-points of its own for the field's response): 14 s on 16 vCPUs (AMD EPYC).", "phonopy, phonon spectrum and thermal properties from given force constants (12 atoms): 4 s on 4 vCPUs (AMD EPYC).", "phonopy, phonon density of states from given force constants (12 atoms): 2 s on 4 vCPUs (AMD EPYC).", "Together these used 8.2 vCPU-hours."]}}